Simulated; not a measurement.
{"formula": "CdZr4(PO4)6", "space_group": "R-3", "property": "band gap", "method": {"name": "HSE06, without phonons or spin–orbit coupling, but for the values that name the coupling", "program": "dft"}, "notes": ["Coordinates of k are in the reciprocal axes of the conventional cell."], "values": {"band_gap_eV": 5.88, "gap_type": "direct", "valence_top_at": "Γ", "conduction_bottom_at": "Γ", "least_direct_gap_eV": 5.88, "band_gap_with_spin_orbit_eV": 5.88}, "structure": {"cell": {"a": 8.901, "c": 22.205}, "sites": [["Cd", "3a", 0, 0, 0], ["Zr", "6c", 0, 0, 0.1479], ["Zr", "6c", 0, 0, 0.3643], ["P", "18f", 0.0113, 0.2936, 0.7463], ["O", "18f", 0.0123, 0.1974, 0.8037], ["O", "18f", 0.0259, 0.202, 0.6909], ["O", "18f", 0.028, 0.208, 0.4133], ["O", "18f", 0.0245, 0.8379, 0.9196]], "relaxed_in": "r²SCAN", "starting_structure": "a calculated one from the Materials Project"}, "ground_state": {"method": "r²SCAN", "program": "dft", "energy_above_hull_meV_per_atom": 0, "band_gap_eV": 4.65, "magnetic_order": "none"}, "notes_on_the_results": {"notes": ["The conduction bands are as low at the zone-boundary point k = (0, 0.5, 1), to within 0.01 eV.", "Spin–orbit coupling doesn't change the gap in r²SCAN on this structure, and so is taken not to change HSE06's."], "on_the_method": {"known_error": "In our tests on crystals other than halides to which it gave 4 to 6 eV, HSE06 missed 14 measured band gaps by 0.4 eV on average, nearly always too narrow, and 28 edges of absorption by as much, either way."}}, "run_times": {"this_property": ["HSE06 single point with band energies (35 atoms, 16 k-points, bands at 3 k-points): 38 s on 16 vCPUs (AMD EPYC).", "r²SCAN+SOC single point with band energies (35 atoms, 25 k-points, with a search for the band edges over many further k-points): 42 s on 16 vCPUs (AMD EPYC).", "Together these used 21 vCPU-minutes.", "Of these, the runs added for a study of the band edges with spin–orbit coupling (methods run: r²SCAN+SOC) used 11 vCPU-minutes.", "A calculation may also rest on runs that weren't added for it."]}}